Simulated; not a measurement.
{"formula": "CoPd6Cu3", "space_group": "P2_1/m", "property": "magnetic ground state among collinear orders", "method": {"name": "r²SCAN", "program": "dft", "known_error": "On metals of V to Ni other than oxides and halides in our tests, it told rightly whether a magnet has a net moment or is an antiferromagnet in 82 of 96, made strong magnets' net moments 14% too large on average, and gave moments to 13 of 22 that have no magnetic order. Its competing phases and elements may have used any of our builds. Put on one zero, their energies agreed within 0.13 meV per atom in nine of ten, but about one magnetic run in fifty ended in another state."}, "notes": ["The moments are spins alone, and a site's is that within a sphere whose radius is about 0.4 of its atom's shortest bond.", "A label such as Pd1 counts that element's sites, in the structure's order.", "r²SCAN puts the magnetic metals Cr, Fe and Co too low in energy beside many of their compounds, so one that has been made can seem unstable, most of all where that element is among its competing phases.", "Plain r²SCAN's moments in the antiferromagnetic metals that we tested were about right where the measured ones are large, but 1 to 2 μB too high where those are about 2 μB or less. Plain r²SCAN also gives moments, small or large, to many metals that have no magnetic order."], "caution": "Some of these results are doubtful; see the notes after them.", "structure": {"cell": {"a": 7.133, "b": 4.398, "c": 9.389, "beta": 111.54}, "sites": [["Co", "2e", 0.1115, 0.25, 0.0732], ["Pd", "2e", 0.1069, 0.25, 0.5734], ["Pd", "2e", 0.292, 0.25, 0.3654], ["Pd", "2e", 0.5049, 0.25, 0.1672], ["Pd", "2e", 0.5118, 0.25, 0.6702], ["Pd", "2e", 0.7258, 0.25, 0.9836], ["Pd", "2e", 0.9295, 0.25, 0.7832], ["Cu", "2e", 0.3162, 0.25, 0.8693], ["Cu", "2e", 0.7034, 0.25, 0.4698], ["Cu", "2e", 0.8989, 0.25, 0.2756]], "relaxed_in": "r²SCAN", "starting_structure": "a calculated one from the Alexandria database"}, "values": {"magnetic_order": "antiferromagnetic", "kind_of_order_is_decided_in_this_method": false, "net_moment_μB_per_formula_unit": 0.0, "site_moments_μB": {"Co": [2.29, -2.29], "Pd1": [0.05, -0.05], "Pd2": [0.1, -0.1], "Pd3": [0.05, -0.05], "Pd4": [0.06, -0.06], "Pd5": [0.18, -0.18], "Pd6": [0.19, -0.19]}, "list_of_orders": [{"order": "the ground state's order (spins opposed in none of the Co–Co pairs at 2.76 Å, all at 6.56 Å and all at 8.21 Å)", "energy_meV_per_magnetic_atom": -0.2}, {"order": "parallel spins", "energy_meV_per_magnetic_atom": 0}, {"order": "spins opposed in none of the Co–Co pairs at 2.76 Å, none at 6.56 Å and all at 8.21 Å", "energy_meV_per_magnetic_atom": 3.8}, {"order": "spins opposed in none of the Co–Co pairs at 2.76 Å, all at 6.56 Å and none at 8.21 Å", "energy_meV_per_magnetic_atom": 6.8}, {"order": "spins opposed in all of the Co–Co pairs at 2.76 Å, none at 6.56 Å and all at 8.21 Å", "energy_meV_per_magnetic_atom": 41}]}, "ground_state": {"method": "r²SCAN", "program": "dft", "energy_above_hull_meV_per_atom": 32}, "notes_on_the_results": {"notes": ["By their coarse meshes of k-points, the list's energies can be several meV off.", "The magnetic order is undecided, since the lowest states are too close to rank with confidence. One of them has a net moment of 3.1 μB per formula unit, and the values are for another. Spins are parallel out to 4.40 Å, and opposed in all of the Co–Co pairs at 6.56 Å and in none at 6.81 Å. The spins form alternating (1 0 −2) layers, 4.5 Å apart.", "This is the lowest state found from 12 collinear starts. The list's distances and energies, per Co, are from rougher runs with fewer k-points, on the structure relaxed from parallel spins. With the two compared states relaxed and with the full k-points, this state lies 0.3 meV per Co below parallel spins. The list leaves out further states, from +11.7 up."]}}